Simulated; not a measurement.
{"material": "amorphous SiO₂/largely crystalline HfO₂ with an oxide layer of 50% Ac and 50% P", "family": "dipole layers between amorphous silica and largely crystalline hafnia", "design": {"dopant": "P", "codopant": "Ac", "share": 50}, "added_cations_1e14_per_cm2": {"Ac": 3.63, "P": 3.63}, "method": "Learned potentials made this structure. NEP89 quenched the two films, and PET-MAD relaxed them, and then, with every mass set to 25 u, melted the middle of the stack at 5000 K, held it at 3200 K for 4.5 ps, cooled it to 1400 K in 9 ps and then to 100 K, and relaxed it. r²SCAN at 500 eV (PAW, Γ point, dipole correction) then relaxed it for up to 12 steps, towards 0.12 eV/Å. Atoms tagged 0 stayed where the potentials put them, and those tagged 2 moved as one body. The undoped stacks' and crystalline oxides' values were calculated beforehand in the DFT code, with the same PAW files. A threshold shift is the vacuum step of a blank, which is the same stack with a layer of HfO₂, less this stack's. In trials with P alone, no chain of bonds joined the silica to the hafnia in 3 of 16 cells. The shift of such a cell is that of two separate faces with the oxide between them, and not of a bonded gate stack.", "check_against_measurements": "This method missed its check: for six elements, differences between mean shifts were 0.32 V off, where 0.25 was allowed and predicting no change gives 0.44. That supports a large change's direction, and not its size. The other quantities are unchecked. No measured shift was compared for Ac. No measured shift was compared for P.", "limits": "There is no silicon channel, gate metal or fixed charge, and the layer was put at the interface by hand. The potentials have no explicit long-range electrostatics. PET-MAD's energies favour large dipoles more than r²SCAN's do, so it probably exaggerates differences between layers. The slab's free faces can set its gap. The melt's height is fixed by an assumed volume for each oxide, which the added thickness mostly repeats.", "note": "This is one small glass. Its step scatters from glass to glass by 0.6 to 1.2 V, depending on the layer, so only the mean of many is a prediction. A state's shares are as the DFT code divides it among the atoms, and another division would give other shares.", "zero_of_the_shifts": "The blank only adds HfO₂ to HfO₂, which should shift nothing, yet its vacuum step lies 0.26 ± 0.05 V from that of the stack with no layer, for an unknown cause. So the zero of these shifts is unsure by about that much, and those from the blank were mostly more negative than the measured ones.", "threshold_shift_of_all_cells_V": {"mean": -0.328, "standard_error": 0.091, "cells": 127, "mean_from_the_stack_with_no_layer": -0.067}, "r2SCAN": {"vacuum_step_hafnia_less_silica_eV": -0.631, "slab_gap_eV": 4.19, "highest_filled_state_shares": {"O": 0.94, "Si": 0.0, "Hf": 0.04, "P": 0.0, "Ac": 0.02}, "lowest_empty_state_shares": {"O": 0.4, "Si": 0.0, "Hf": 0.6, "P": 0.0, "Ac": 0.0}, "threshold_shift_V": -0.32, "largest_force_left_eV_per_angstrom": 0.06, "dopants": {"Ac": {"effective_coordination_number": 5.58, "oxygen_bond_angstrom": 2.541, "share_of_its_oxygens_on_Si": 0.16, "share_of_its_oxygens_on_Hf": 0.37}, "P": {"effective_coordination_number": 3.95, "oxygen_bond_angstrom": 1.543, "share_of_its_oxygens_on_Si": 0.12, "share_of_its_oxygens_on_Hf": 0.31}}, "Si_O_Si_bridges": 47, "oxygens_on_one_Si": 3, "O_O_bonds": 0}, "structure_from_the_learned_potentials": {"cell_angstrom": [10.5, 10.5, 30.0], "elements": "O O O O Si O O Si O O O Si O O Si O O Si O O O O O O O O O O Si O Si O Si O O Si O Si O O O O Si O Si O O Si O O Si Si Si O O Si O O O O O Si Si O Si Si O Si Si Si O O O O O O O O O O Hf Hf Hf Hf Hf O Hf O O Hf Hf O O O O O O O O Hf O O O Hf Hf O Hf O O Hf Hf O Hf O O Hf O O O O O O Hf O O Hf Hf Hf O O Hf Hf Hf O Hf O O O O O O O O O O O O P O O P O O O O O O O Ac Ac O Ac P O O Ac P O", "tags": "010000101011000010001100101101100111011101101010101010001111111000110110212121212221211122121222221122121221111222212111122112112111222211111221111111111111111111111111", "positions_angstrom": [[1.927, 1.31, 7.667], [8.163, 6.869, 9.947], [3.949, 4.829, 5.896], [0.362, 1.265, 5.546], [1.901, 1.433, 6.034], [4.692, 8.739, 5.411], [8.79, 8.096, 12.195], [2.369, 4.428, 6.026], [1.246, 1.528, 12.14], [0.579, 6.617, 7.469], [1.012, 6.606, 11.686], [4.559, 4.717, 11.554], [9.398, 4.539, 7.247], [5.057, 4.369, 8.096], [8.849, 8.543, 6.091], [2.846, 0.21, 5.519], [1.067, 9.256, 12.041], [0.757, 1.27, 8.783], [10.086, 7.746, 5.37], [2.122, 8.178, 5.89], [9.418, 0.203, 11.994], [9.264, 5.462, 11.92], [7.41, 8.107, 5.458], [7.438, 3.297, 8.472], [5.476, 2.233, 9.728], [5.612, 6.641, 6.705], [5.023, 7.875, 9.547], [2.607, 8.117, 10.305], [5.364, 5.053, 6.665], [0.912, 3.968, 11.851], [4.52, 1.196, 10.478], [6.166, 9.104, 7.53], [8.04, 3.655, 6.995], [2.982, 1.546, 10.353], [0.085, 5.199, 9.582], [8.932, 8.18, 9.27], [9.86, 1.13, 7.979], [0.504, 0.226, 11.549], [4.869, 0.915, 12.05], [0.911, 2.631, 9.714], [2.357, 2.89, 5.472], [8.196, 9.434, 10.035], [8.249, 6.7, 11.556], [6.804, 4.389, 6.184], [1.917, 2.684, 11.077], [1.598, 4.3, 7.481], [4.48, 8.702, 12.13], [5.981, 8.136, 6.222], [6.892, 9.865, 12.417], [1.528, 5.65, 5.271], [5.298, 10.019, 12.754], [9.491, 1.085, 6.391], [5.999, 3.631, 9.192], [8.904, 10.156, 5.94], [3.611, 9.394, 7.717], [0.962, 7.053, 5.952], [3.337, 3.686, 11.438], [10.465, 8.088, 9.808], [6.806, 6.469, 12.293], [0.671, 0.113, 9.926], [5.829, 4.558, 10.534], [8.29, 9.588, 11.669], [4.081, 7.74, 10.849], [8.875, 8.168, 7.665], [4.966, 9.235, 8.608], [0.256, 5.11, 7.985], [4.031, 6.248, 11.462], [0.253, 5.25, 11.171], [3.306, 9.262, 6.118], [1.128, 8.055, 10.93], [4.978, 10.355, 9.718], [8.444, 2.309, 6.171], [2.599, 6.591, 24.667], [2.601, 0.478, 21.034], [2.595, 1.342, 24.67], [8.649, 4.048, 16.5], [6.097, 9.031, 24.726], [9.574, 5.384, 21.084], [4.344, 1.381, 22.716], [9.809, 6.641, 16.299], [9.598, 5.22, 23.196], [4.347, 2.634, 24.3], [0.848, 7.883, 24.297], [0.819, 6.749, 20.653], [7.846, 7.884, 24.297], [6.168, 7.909, 20.578], [2.533, 9.547, 18.605], [9.612, 0.111, 21.036], [7.846, 1.384, 22.715], [0.847, 2.633, 24.298], [0.767, 1.314, 20.593], [2.598, 9.031, 24.729], [7.964, 7.878, 18.81], [0.849, 4.105, 22.91], [0.843, 1.382, 22.714], [2.597, 3.782, 24.727], [9.596, 6.588, 24.668], [7.844, 6.633, 22.713], [4.026, 3.202, 19.748], [9.584, 9.275, 19.042], [6.095, 6.59, 24.668], [9.597, 3.779, 24.721], [3.2, 0.908, 18.542], [2.599, 10.47, 23.201], [7.824, 1.353, 20.54], [6.097, 1.341, 24.67], [6.097, 5.22, 23.197], [5.32, 4.669, 13.069], [9.7, 7.936, 20.575], [7.857, 6.758, 20.588], [4.468, 1.215, 20.232], [7.847, 9.356, 22.91], [6.097, 10.47, 23.2], [9.598, 9.028, 24.721], [6.098, 3.782, 24.724], [9.657, 4.094, 19.491], [4.345, 6.631, 22.711], [7.12, 1.959, 16.304], [4.3, 9.079, 19.541], [9.47, 2.624, 20.785], [6.154, 5.468, 21.115], [4.347, 4.104, 22.91], [4.347, 7.882, 24.298], [8.04, 10.477, 19.029], [4.37, 5.822, 19.166], [7.847, 2.634, 24.298], [6.285, 9.31, 18.973], [5.825, 4.292, 19.552], [4.347, 9.354, 22.911], [2.554, 5.512, 21.036], [2.539, 4.46, 19.216], [4.232, 7.215, 20.616], [9.599, 10.469, 23.198], [0.851, 9.356, 22.911], [2.597, 5.219, 23.197], [7.846, 4.106, 22.909], [6.308, 2.668, 20.55], [6.147, 0.132, 21.054], [3.197, 9.372, 16.741], [1.101, 3.022, 19.507], [5.666, 0.757, 18.61], [9.597, 1.337, 24.67], [0.846, 6.63, 22.713], [0.705, 10.492, 19.019], [0.678, 5.484, 19.074], [2.451, 5.374, 14.944], [0.814, 8.06, 17.916], [7.61, 3.098, 17.143], [5.6, 6.712, 14.539], [7.533, 5.222, 14.343], [6.317, 5.744, 13.604], [2.287, 8.005, 20.218], [2.818, 4.53, 17.26], [9.429, 9.046, 16.829], [5.948, 8.506, 17.197], [8.297, 2.691, 18.507], [4.853, 9.984, 14.304], [3.648, 3.067, 15.445], [4.676, 1.017, 16.419], [3.394, 7.966, 14.919], [0.965, 8.208, 15.355], [10.16, 4.809, 14.641], [2.567, 4.072, 15.792], [1.153, 3.428, 15.73], [7.85, 5.263, 19.174], [7.278, 6.614, 16.849], [0.041, 8.017, 16.543], [6.343, 3.99, 17.523]]}, "structure_after_r2SCAN": {"cell_angstrom": [10.5, 10.5, 30.0], "elements": "O O O O Si O O Si O O O Si O O Si O O Si O O O O O O O O O O Si O Si O Si O O Si O Si O O O O Si O Si O O Si O O Si Si Si O O Si O O O O O Si Si O Si Si O Si Si Si O O O O O O O O O O Hf Hf Hf Hf Hf O Hf O O Hf Hf O O O O O O O O Hf O O O Hf Hf O Hf O O Hf Hf O Hf O O Hf O O O O O O Hf O O Hf Hf Hf O O Hf Hf Hf O Hf O O O O O O O O O O O O P O O P O O O O O O O Ac Ac O Ac P O O Ac P O", "tags": "010000101011000010001100101101100111011101101010101010001111111000110110212121212221211122121222221122121221111222212111122112112111222211111221111111111111111111111111", "positions_angstrom": [[1.927, 1.31, 7.667], [8.169, 6.83, 9.902], [3.949, 4.829, 5.896], [0.362, 1.265, 5.546], [1.901, 1.433, 6.034], [4.692, 8.739, 5.411], [8.784, 8.032, 12.154], [2.369, 4.428, 6.026], [1.261, 1.481, 12.122], [0.579, 6.617, 7.469], [1.054, 6.56, 11.642], [4.554, 4.645, 11.503], [9.398, 4.539, 7.247], [5.057, 4.369, 8.096], [8.849, 8.543, 6.091], [2.846, 0.21, 5.519], [1.111, 9.208, 11.978], [0.757, 1.27, 8.783], [10.086, 7.746, 5.37], [2.122, 8.178, 5.89], [9.449, 0.139, 11.989], [9.293, 5.411, 11.855], [7.41, 8.107, 5.458], [7.438, 3.297, 8.472], [5.438, 2.193, 9.655], [5.612, 6.641, 6.705], [5.026, 7.828, 9.467], [2.613, 8.037, 10.218], [5.364, 5.053, 6.665], [0.921, 3.921, 11.831], [4.517, 1.165, 10.461], [6.166, 9.104, 7.53], [8.04, 3.655, 6.995], [2.975, 1.482, 10.327], [0.102, 5.168, 9.566], [8.942, 8.15, 9.264], [9.86, 1.13, 7.979], [0.525, 0.173, 11.53], [4.878, 0.868, 12.019], [0.921, 2.62, 9.702], [2.357, 2.89, 5.472], [8.22, 9.411, 10.009], [8.265, 6.632, 11.51], [6.804, 4.389, 6.184], [1.926, 2.634, 11.062], [1.598, 4.3, 7.481], [4.509, 8.632, 12.008], [5.981, 8.136, 6.222], [6.91, 9.825, 12.338], [1.528, 5.65, 5.271], [5.32, 9.936, 12.655], [9.491, 1.085, 6.391], [5.991, 3.594, 9.167], [8.904, 10.156, 5.94], [3.611, 9.394, 7.717], [0.962, 7.053, 5.952], [3.324, 3.633, 11.366], [10.478, 8.052, 9.78], [6.834, 6.322, 12.22], [0.665, 0.098, 9.901], [5.838, 4.499, 10.502], [8.318, 9.536, 11.644], [4.087, 7.66, 10.764], [8.875, 8.168, 7.665], [4.966, 9.235, 8.608], [0.256, 5.11, 7.985], [4.041, 6.177, 11.394], [0.282, 5.215, 11.148], [3.306, 9.262, 6.118], [1.151, 8.003, 10.884], [5.007, 10.321, 9.73], [8.444, 2.309, 6.171], [2.767, 6.299, 24.311], [2.739, 0.166, 20.702], [2.763, 1.05, 24.314], [8.839, 3.756, 16.334], [6.264, 8.739, 24.37], [9.754, 5.081, 20.722], [4.512, 1.09, 22.36], [9.934, 6.362, 16.059], [9.765, 4.928, 22.84], [4.515, 2.343, 23.944], [1.016, 7.592, 23.941], [0.975, 6.455, 20.28], [8.014, 7.592, 23.941], [6.328, 7.617, 20.264], [2.678, 9.325, 18.375], [9.765, -0.171, 20.688], [8.014, 1.092, 22.359], [1.015, 2.342, 23.942], [0.916, 1.052, 20.24], [2.765, 8.74, 24.373], [8.116, 7.62, 18.52], [1.016, 3.813, 22.553], [1.011, 1.091, 22.358], [2.765, 3.491, 24.371], [9.763, 6.296, 24.312], [8.012, 6.342, 22.357], [4.179, 2.932, 19.429], [9.736, 9.01, 18.741], [6.263, 6.299, 24.311], [9.765, 3.488, 24.365], [3.361, 0.683, 18.289], [2.767, 10.178, 22.845], [7.963, 1.084, 20.168], [6.264, 1.05, 24.314], [6.264, 4.928, 22.84], [5.324, 4.508, 12.975], [9.865, 7.644, 20.265], [8.02, 6.474, 20.246], [4.634, 0.957, 19.944], [8.014, 9.065, 22.554], [6.265, 10.179, 22.844], [9.765, 8.736, 24.365], [6.265, 3.49, 24.368], [9.819, 3.803, 19.12], [4.512, 6.34, 22.354], [7.327, 1.666, 15.972], [4.46, 8.822, 19.272], [9.639, 2.34, 20.427], [6.328, 5.18, 20.784], [4.514, 3.813, 22.554], [4.514, 7.59, 23.942], [8.193, 10.196, 18.688], [4.56, 5.547, 18.838], [8.015, 2.343, 23.942], [6.431, 9.035, 18.662], [5.98, 3.997, 19.241], [4.515, 9.063, 22.555], [2.709, 5.217, 20.683], [2.708, 4.177, 18.868], [4.399, 6.939, 20.275], [9.766, 10.178, 22.842], [1.018, 9.064, 22.555], [2.765, 4.928, 22.841], [8.014, 3.815, 22.552], [6.439, 2.394, 20.28], [6.329, -0.157, 20.731], [3.284, 9.164, 16.532], [1.269, 2.748, 19.163], [5.847, 0.517, 18.348], [9.765, 1.046, 24.314], [1.014, 6.339, 22.357], [0.837, 10.26, 18.676], [0.843, 5.187, 18.7], [2.468, 5.094, 14.64], [0.921, 7.776, 17.67], [7.754, 2.784, 16.863], [5.731, 6.461, 14.477], [7.608, 4.889, 14.138], [6.395, 5.508, 13.501], [2.447, 7.715, 19.914], [3.087, 4.331, 16.926], [9.562, 8.781, 16.54], [6.037, 8.225, 16.929], [8.389, 2.363, 18.248], [4.919, 9.821, 14.191], [3.784, 2.86, 15.065], [4.798, 0.849, 16.188], [3.522, 7.731, 14.767], [1.087, 7.928, 15.108], [10.322, 4.477, 14.444], [2.705, 3.821, 15.503], [1.328, 3.121, 15.591], [7.994, 4.975, 18.843], [7.412, 6.324, 16.576], [0.16, 7.736, 16.286], [6.463, 3.643, 17.211]]}, "run_times": ["melt and quench of 2 cells with the learned potential PET-MAD, 64 runs (168 atoms): 2,144 to 7,727 s each on 4 vCPUs (AMD EPYC, Intel Xeon).", "r²SCAN relaxation, 127 runs (168 atoms): 392 to 2,006 s each on 16 vCPUs (AMD EPYC, Intel Xeon).", "HSE06 single point, 4 runs (168 atoms): 931 to 1,715 s each on 16 vCPUs (AMD EPYC, Intel Xeon)."]}